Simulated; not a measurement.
{"formula": "RbLiAc2O4", "space_group": "Cmcm", "property": "relaxed structure and formation energy", "method": {"name": "r²SCAN", "program": "dft", "known_error": "On oxides and halides in our tests, it missed measured formation enthalpies by 0.07 eV per atom and volumes by 1% on average."}, "notes": ["A learned potential took the relaxation's first steps, and DFT finished it. No distortion of lower symmetry was looked for, except any that an order of spins or orbitals brings, so the crystal may be unstable against one.", "The values with spin–orbit coupling rest on a further run, with no atom moved. All the others leave it out.", "The hull is built from a list of measured and predicted phases of these elements, in the same method. Most of those were relaxed by a learned potential and then loosely by DFT, which in a few left the potential's cell as it was.", "A label such as O1 counts that element's sites, in the structure's order.", "The formation energy is relative to bcc Rb, bcc Li, fcc Ac and O₂ molecules.", "Our list of phases has no other structure of this formula, so none was compared.", "Actinium has no stable isotope, so this crystal is radioactive.", "The gap in r²SCAN is typically 20 to 30% too narrow, by our tests.", "With spin–orbit coupling a gap in r²SCAN is usually too narrow, so it needn't be nearer the real one than the gap without."], "structure": {"cell": {"a": 3.835, "b": 12.821, "c": 12.322}, "sites": [["Rb", "4c", 0, 0.0993, 0.25], ["Li", "4c", 0, 0.8134, 0.25], ["Ac", "8f", 0, 0.3684, 0.0572], ["O", "4a", 0, 0, 0], ["O", "4c", 0, 0.3978, 0.25], ["O", "8f", 0, 0.2482, 0.6056]], "relaxed_in": "r²SCAN", "before_relaxation": {"source": "a calculated one from the Alexandria database", "space_group": "Cmcm", "cell": {"a": 3.852, "b": 12.89, "c": 12.427}, "sites": [["Rb", "4c", 0, 0.0978, 0.25], ["Li", "4c", 0, 0.8146, 0.25], ["Ac", "8f", 0, 0.3679, 0.0576], ["O", "4a", 0, 0, 0], ["O", "4c", 0, 0.3973, 0.25], ["O", "8f", 0, 0.2477, 0.604]]}}, "values": {"formation_energy_eV_per_atom": -2.841, "energy_above_hull_meV_per_atom": 30, "cohesive_energy_eV_per_atom": 5.43, "band_gap_eV": 3.51, "gap_is_direct": false, "least_direct_gap_eV": 3.65, "density_g_per_cm3": 6.69, "volume_Å3_per_atom": 18.93, "magnetic_order": "none", "formation_energy_with_spin_orbit_eV_per_atom": -2.84, "band_gap_with_spin_orbit_eV": 3.3, "least_direct_gap_with_spin_orbit_eV": 3.57, "dimensions_of_bonding": 3, "is_polar": false, "nearest_neighbours_Å": {"Li–O": 1.95, "Ac–O": 2.4, "Rb–O": 3.22}, "neighbours": {"Rb": "8 O (2 at 3.22, 4 at 3.27 and 2 at 3.33 Å) and 2 Li at 3.35 Å [1 more O at 3.83 Å]", "Li": "4 O (2 at 1.95 and 2 at 2.20 Å, the nearest two 132° apart) [LiO₄ tetrahedron, uneven bonds, angles 102 to 132°]", "Ac": "6 O at 2.40 to 2.65 Å [AcO₆ octahedron, uneven bonds, angles 80 to 100°]", "O1": "4 Ac at 2.65 Å and 2 Rb at 3.33 Å", "O2": "2 Li at 2.20 Å, 2 Ac at 2.40 Å and 2 Rb at 3.22 Å", "O3": "1 Li at 1.95 Å, 3 Ac (2 at 2.50 and 1 at 2.53 Å) and 2 Rb at 3.27 Å"}, "shortest_distances_of_other_pairs_Å": {"Li–Ac": 3.13, "Ac–Ac": 3.66, "Rb–Rb": 3.83, "Li–Li": 3.83}, "lowest_mixture_of_other_formulas": [{"formula": "RbAcO2", "space_group": "R-3m", "share_of_atoms": 0.5, "formation_energy_eV_per_atom": -2.748, "structure_is_by_analogy": true}, {"formula": "Ac2O3", "space_group": "P-3m1", "share_of_atoms": 0.312, "formation_energy_eV_per_atom": -3.6, "structure_is_from": "the Materials Project"}, {"formula": "Li2O", "space_group": "Fm-3m", "share_of_atoms": 0.188, "formation_energy_eV_per_atom": -1.982, "structure_is_from": "the Materials Project"}], "energy_above_that_mixture_meV_per_atom": 30}, "notes_on_the_results": {"notes": ["Through its 4 O, Li shares edges with 4 Ac, and corners with 2 Li (Li–O–Li 121°) and 2 Ac. Through its 6 O, Ac shares edges with 2 Li and 5 Ac, and corners with 1 Li and 3 Ac (Ac–O–Ac 162 to 180°). That count leaves out Rb.", "No moments survive from a start with parallel spins.", "The band gap is indirect, from the zone-boundary point k = (0.5, 0.5, 0) to Γ. The least direct gap lies at Γ. Here k is in the reciprocal axes of the conventional cell."]}, "run_times": {"relaxation_and_ground_state": ["The learned potential PET-MAD, first guess at the structure, which DFT may not use (16 atoms): 9 s on 4 vCPUs (AMD EPYC).", "r²SCAN single point, 3 runs (16 atoms): from 25 s (24 k-points) to 1.7 min (40 k-points, spin-polarised) on 4 vCPUs (Intel Xeon), summing to 3.4 min.", "r²SCAN relaxation (16 atoms, 40 k-points, 8 steps): 2.5 min on 4 vCPUs (Intel Xeon).", "r²SCAN single point with band energies (16 atoms, 40 k-points, bands at 50 k-points): 8 s on 16 vCPUs (Intel Xeon).", "r²SCAN single point with band energies (16 atoms, 40 k-points, bands at 9 k-points): 42 s on 4 vCPUs (Intel Xeon).", "r²SCAN+SOC single point with band energies, 2 runs (16 atoms, 24 k-points): 37 s (bands at 9 k-points) and 7.9 min (with a search for the band edges over many further k-points) on 16 vCPUs.", "Together these used 2.7 vCPU-hours."]}}